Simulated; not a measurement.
{"formula": "La2ZnRhO6", "space_group": "R-3", "property": "band gap", "method": {"name": "HSE06, without phonons or spin–orbit coupling", "program": "dft", "known_error": "In our one test on a magnet of a 4d or 5d metal HSE06's gap was about 2 eV wider than the measured one, and in 44 magnetic insulators of 3d metals it missed by 0.7 eV on average."}, "notes": ["An atomic sphere holds only a third to three quarters of a 4d or 5d ion's spin.", "Coordinates of k are in the reciprocal axes of the conventional cell.", "The remaining notes are on the crystal's structure and ground state.", "Without a U, r²SCAN can turn an insulating oxide or halide with moments into a metal.", "r²SCAN can give a metal moments that are too large, or that the real one lacks, and can choose the wrong order."], "caution": "Some of these results are doubtful; see the notes after them.", "values": {"band_gap_eV": 1.4, "gap_type": "direct", "valence_top_at": "zone-boundary point k = (0, 0.5, 1)", "conduction_bottom_at": "zone-boundary point k = (0, 0.5, 1)", "least_direct_gap_eV": 1.4, "sizes_of_the_largest_moments_within_atomic_spheres_μB": {"Rh": 0.59}}, "structure": {"cell": {"a": 5.674, "c": 13.287}, "sites": [["La", "6c", 0, 0, 0.2509], ["Zn", "3a", 0, 0, 0], ["Rh", "3b", 0, 0, 0.5], ["O", "18f", 0.007, 0.4244, 0.2494]], "relaxed_in": "r²SCAN", "starting_structure": "a calculated one from the Alexandria database"}, "ground_state": {"method": "r²SCAN", "program": "dft", "energy_above_hull_meV_per_atom": 12, "band_gap_eV": 0.0, "magnetic_order": "ferromagnetic", "kind_of_order_is_decided_in_this_method": false}, "notes_on_the_results": {"notes": ["Both edges belong to the minority spin.", "HSE06 can hold up moments and open a false gap in a compound of a 4d or 5d metal that is really a metal, as many ruthenates and molybdates are.", "The structure was relaxed as a metal's, since r²SCAN leaves it no gap.", "The remaining notes are on the crystal's structure and ground state.", "The crystal lies 12 meV per atom above another structure of this formula, a measured one (COD 1521887) in space group P2_1/c.", "The magnetic order is undecided, since the lowest states are too close to rank with confidence.", "A distortion to a lower symmetry strains the crystal by up to 0.9% and shifts atoms by up to 0.05 Å, which is averaged out in the structure that is given.", "The ground state leaves out spin–orbit coupling, which is strong on Rh, and can change or remove the moments, and with them the order and any gap."]}, "run_times": {"this_property": ["HSE06 single point with band energies, 2 runs (10 atoms, 5×5×5 k-mesh, spin-polarised): 63 s (bands at 13 k-points) and 65 s (bands at 7 k-points) on 16 vCPUs (AMD EPYC)."]}}